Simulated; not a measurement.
{"formula": "Sc2CF2", "space_group": "P-3m1", "property": "point defect", "of": {"defect": "F vacancy"}, "method": {"name": "r²SCAN+rVV10 supercell at one k-point, searched from several starting structures in PBEsol, corrected for its size, and set against HSE06's band edges", "program": "VASP 6.6.1, with our DFT code for the band edges and the permittivity, and pydefect 0.10.1 for the correction", "known_error": "Seven anion vacancies' levels were 0.6 eV from measured ones on average; formation energies were 0.5 eV off for Schottky and Frenkel pairs, nearly all in halides, and a like calculation of neutral oxygen vacancies was 0.8 eV off."}, "notes": ["Charges from +1 to −1 were calculated, in a supercell of 90 atoms whose images lie 9.9 Å apart. There, at one mean-value k-point, away from Γ, VASP relaxed five defect structures with PBEsol, and then, with r²SCAN+rVV10, the best at each charge that the defect held. A relaxation stops, often at its first step in the second functional, once it is predicted to gain under 4 meV more in the first or 8 meV in the second, and that gain is counted. One that runs out of steps may have up to 50 meV left. The size correction (after Kumagai and Oba) uses a static permittivity of 10 to 31 by axis.", "The remaining notes are on the crystal's structure and ground state.", "The gap in r²SCAN+rVV10 is typically 20 to 30% too narrow, by our tests."], "values": {"host_band_gap_eV": 1.85, "stable_charges": [1, 0], "transition_levels": [{"charges": "+1/0", "above_valence_band_eV": 1.83, "below_conduction_band_eV": 0.02, "kind": "shallow donor"}], "formation_energy_with_fermi_level_at_valence_band_top_eV": {"+1": -1.02, "0": 0.82}, "formation_energy_with_fermi_level_in_mid_gap_eV": -0.09, "growth_for_these_energies": {"favours_the_defect": "most", "chemical_potentials_from_elements_at_0_K_eV": {"F": -5.93}, "in_equilibrium_with": ["elemental Sc", "solid Sc₃C₂F (structure by analogy)"]}, "opposite_growth": {"chemical_potentials_from_elements_at_0_K_eV": {"F": -5.15}, "in_equilibrium_with": ["elemental C", "solid ScF₃ from the Materials Project"], "adds_to_formation_energy_eV": 0.79}}, "structure": {"cell": {"a": 3.302, "c": 6.435}, "sites": [["Sc", "2d", "1/3", "2/3", 0.1954], ["C", "1a", 0, 0, 0], ["F", "2d", "1/3", "2/3", 0.6367]], "relaxed_in": "r²SCAN+rVV10", "starting_structure": "a calculated one from the Open Quantum Materials Database"}, "ground_state": {"method": "r²SCAN+rVV10", "program": "our DFT code", "energy_above_hull_meV_per_atom": 0, "magnetic_order": "none"}, "notes_on_the_results": {"notes": ["Aligned by the mean electrostatic potential, HSE06's valence-band top lies 0.21 eV below r²SCAN+rVV10's, and its conduction-band bottom 0.39 eV above r²SCAN+rVV10's, whose gap is 1.25 eV with the supercell's settings. Unless it is said below, a deep level stays put while those edges move, so its depth changes by that edge's shift.", "The level (+1/0) is shallow: no deeper state of its electron was found by a search that began in PBEsol, and a hydrogen-like model with a calculated band mass of 0.63 free-electron masses binds it by roughly 0.019 eV.", "At a charge of +1, its 3 nearest Sc (at first 2.19 Å away) move about 0.05 Å outwards, and its 3 nearest F (at first 2.59 Å away) move about 0.25 Å inwards.", "F₂ is taken as no richer than at 1000 K and 1 bar, and all else is at 0 K. With the Fermi level less than 1.02 eV above the valence-band top its energy is below zero, so it would form until it had pushed the Fermi level back."]}, "run_times": {"this_property": ["Our DFT code, r²SCAN single point, 2 runs (5 atoms): 3 s (726 k-points) and 4 s (196 k-points) on 4 vCPUs (AMD EPYC).", "Our DFT code, r²SCAN single point with band energies, 2 runs (5 atoms, 196 k-points): 3 s (bands at 132 k-points) and 4 s (bands at 22 k-points) on 4 vCPUs (AMD EPYC).", "Our DFT code, HSE06 single point with band energies (5 atoms, 288 k-points, bands at 1 k-point): 20 s on 16 vCPUs (Intel Xeon).", "Our DFT code, r²SCAN single point with band energies (5 atoms, 375 k-points, bands at 4 k-points): 6 s on 4 vCPUs (Intel Xeon).", "Our DFT code, r²SCAN DFPT Γ-point phonons, permittivity and Born charges with their ground state (5 atoms, 288 k-points, further k-points of its own for the field's response): 47 s on 4 vCPUs (Intel Xeon).", "pydefect, finite-size charge corrections, 5 runs: 2 to 3 s each on 4 vCPUs (AMD EPYC), summing to 12 s.", "Its runs, timed or not, include those on the perfect crystal, and any on an element, but not those behind its hull of competing phases."]}}